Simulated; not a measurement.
{"formula": "Sc2Cu2Si3", "space_group": "Cmcm", "property": "optical response and colour of a metal", "method": {"name": "r²SCAN", "program": "dft", "known_error": "In our tests on 21 metals, its reflectance near 633 nm missed the measured one by 4 percentage points in the median, but by 19 to 28 in copper, TiN and AuAl₂, and in an earlier test by 38 in VN."}, "notes": ["The spectrum is that of independent particles, without local fields or spin–orbit coupling. The free electrons' damping isn't calculated, but taken as 0.1 eV. The transitions between bands are smeared by 0.1 eV, and their lifetimes, which would smooth peaks and dips, are left out.", "A reflectance is a flat surface's at normal incidence, and the colour is that of its mirror reflection in daylight. They and ε are means over polarisations. The film is free-standing and has that mean ε, and the sunlight is AM1.5G. The sphere is far smaller than the wavelength, and a value for a range is a mean over photon energy.", "r²SCAN puts the filled d bands of Cu too high, so any transitions from them begin too low, in a true metal by some tenths of an eV.", "The lowest plasmon is taken as the first energy at which ε₁ rises through zero with an ε₂ under 2, or under 5 if that zero is sharp. The strongest peak of energy loss can lie far higher. Over 8 eV ε₁ often grazes zero, so the plasmon can be many eV wide, and another zero could have counted. Its energy hasn't been tested against measurement."], "values": {"unscreened_plasma_energy_of_free_electrons_eV": 2.9, "least_unscreened_plasma_energy_over_polarisations_eV": 1.98, "polarisation_of_plasmon_and_onset": "along c", "lowest_plasmon_eV": 16.69, "interband_onset_eV": null, "reflectance_percent": {"450 nm": 50, "550 nm": 51, "633 nm": 52, "650 nm": 52}, "permittivity_at_633_nm": {"ε1": 6.0, "ε2": 23}, "interband_ε2": {"0.5 eV": 33, "0.75 eV": 27, "1 eV": 25, "1.25 eV": 28, "1.5 eV": 24, "2 eV": 23, "3 eV": 16, "5 eV": 10}, "colour_CIELAB": {"L*": 77, "a*": 1, "b*": 1, "C*": 2}, "sunlight_absorbed_by_an_opaque_piece_percent": 47, "daylight_through_a_10_nm_film_percent": 21, "width_of_hyperbolic_range_eV": 0.0, "absorption_of_a_small_sphere_in_water_um2_per_um3": {"400 to 700 nm": 12, "700 to 1350 nm": 4.6}, "mean_interband_ε2_from_800_to_2500_nm": 27}, "structure": {"cell": {"a": 3.957, "b": 16.859, "c": 6.431}, "sites": [["Sc", "4c", 0, 0.0498, 0.25], ["Sc", "4c", 0, 0.845, 0.25], ["Cu", "8f", 0, 0.3078, 0.5566], ["Si", "4c", 0, 0.2228, 0.25], ["Si", "8f", 0, 0.4369, 0.0673]], "relaxed_in": "r²SCAN", "starting_structure": "a calculated one from the Alexandria database"}, "ground_state": {"method": "r²SCAN", "program": "dft", "energy_above_hull_meV_per_atom": 2, "magnetic_order": "none"}, "notes_on_the_results": {"notes": ["The free electrons' plasma energy is 2.90 eV (3.2 along a, 2.0 along b and 3.3 along c). The plasmon is given for light polarised along c, where the crystal conducts best. That polarisation's ε₁ first rises through zero at 0.63 eV, but with an ε₂ of 32 that is too damped to count as a plasmon. The lowest zero that is sharp, or has little loss, is the plasmon at 16.69 eV.", "For light polarised along c, the ε₂ of the transitions between bands is already over 1 at 0.3 eV, the lowest energy that is looked at, so no onset is given. A clear window, in which it stays under 1 just above the plasmon, is looked for only where the plasmon lies under 5 eV.", "At 633 nm, depending on the polarisation, it reflects 49% along a, 55% along b and 53% along c, a contrast of 6 points.", "The absorption of a small sphere of it in water has no strong, clear peak between 0.5 and 5 eV, but rises to 53 μm² per μm³ by 5 eV. The sphere's plasmon needs ε₁ near −3.5 and a small ε₂.", "From 2.48 eV to 3.55 eV, ε₁ is negative for one polarisation and positive for another, and that is the widest of several such stretches. But to count as hyperbolic it has to be larger in size than ε₂ in both, and no such range is 0.05 eV wide. Within that stretch it comes nearest at 3.04 eV, where ε is 5.6 + 16i along a, −3.2 + 17i along b and 1.3 + 14i along c."]}, "run_times": {"this_property": ["r²SCAN single point with independent-particle optics (14 atoms, 360 k-points, 180-point k-mesh for the optics, 160 bands, k·p interpolation between the k-points): 44 s on 16 vCPUs (AMD EPYC)."]}}